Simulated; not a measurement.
{"formula": "IrSi2", "space_group": "Cmce", "property": "optical response and colour of a metal", "method": {"name": "r²SCAN", "program": "dft", "known_error": "In our tests on 21 metals, its reflectance near 633 nm missed the measured one by 4 percentage points in the median, but by 19 to 28 in copper, TiN and AuAl₂, and in an earlier test by 38 in VN."}, "notes": ["The spectrum is that of independent particles, without local fields or spin–orbit coupling. The free electrons' damping isn't calculated, but taken as 0.1 eV. The transitions between bands are smeared by 0.1 eV, and their lifetimes, which would smooth peaks and dips, are left out.", "A reflectance is a flat surface's at normal incidence, and the colour is that of its mirror reflection in daylight. They and ε are means over polarisations. The film is free-standing and has that mean ε, and the sunlight is AM1.5G. The sphere is far smaller than the wavelength, and a value for a range is a mean over photon energy. The dip is the lowest clear local minimum from 390 to 750 nm, and its place is only rough.", "The lowest plasmon is taken as the first energy at which ε₁ rises through zero with an ε₂ under 2, or under 5 if that zero is sharp. The strongest peak of energy loss can lie far higher. Over 8 eV ε₁ often grazes zero, so the plasmon can be many eV wide, and another zero could have counted. Its energy hasn't been tested against measurement."], "caution": "The crystal's structure or ground state is in some doubt; see the notes after the results.", "structure": {"cell": {"a": 11.135, "b": 5.632, "c": 5.621}, "sites": [["Ir", "8d", 0.1216, 0, 0], ["Si", "8e", 0.25, 0.2488, 0.25], ["Si", "8f", 0, 0.1473, 0.3528]], "relaxed_in": "r²SCAN", "starting_structure": "a guess, made by putting other elements into a known structure and scaling its cell"}, "values": {"unscreened_plasma_energy_of_free_electrons_eV": 4.32, "least_unscreened_plasma_energy_over_polarisations_eV": 2.38, "polarisation_of_plasmon_and_onset": "along c", "lowest_plasmon_eV": 22.38, "interband_onset_eV": null, "reflectance_percent": {"450 nm": 31, "550 nm": 39, "633 nm": 46, "650 nm": 46}, "permittivity_at_633_nm": {"ε1": 3.4, "ε2": 12}, "dip_in_reflectance": {"wavelength_nm": 450, "reflectance_percent": 31}, "interband_ε2": {"0.5 eV": 53, "0.75 eV": 23, "1 eV": 12, "1.25 eV": 10, "1.5 eV": 9.5, "2 eV": 12, "3 eV": 8.4, "5 eV": 11}, "colour_CIELAB": {"L*": 69, "a*": 4, "b*": 10, "C*": 11}, "sunlight_absorbed_by_an_opaque_piece_percent": 48, "daylight_through_a_10_nm_film_percent": 39, "width_of_hyperbolic_range_eV": 0.19, "absorption_of_a_small_sphere_in_water_um2_per_um3": {"400 to 700 nm": 17, "700 to 1350 nm": 8.0}, "mean_interband_ε2_from_800_to_2500_nm": 18}, "ground_state": {"method": "r²SCAN", "program": "dft", "energy_above_hull_meV_per_atom": 73, "magnetic_order": "none"}, "notes_on_the_results": {"notes": ["The free electrons' plasma energy is 4.32 eV (2.4 along a, 5.0 along b and 5.1 along c). The plasmon is given for light polarised along c, where the crystal conducts best. That polarisation's ε₁ first rises through zero at 2.17 eV, but with an ε₂ of 7.5 that is too damped to count as a plasmon. The lowest zero that is sharp, or has little loss, is the plasmon at 22.38 eV.", "Up to 8 eV, the mean ε₂ of the transitions between bands has local peaks of 12 at 1.9 eV and 14 at 5.9 eV. For light polarised along c, the ε₂ of the transitions between bands is already over 1 at 0.3 eV, the lowest energy that is looked at, so no onset is given. A clear window, in which it stays under 1 just above the plasmon, is looked for only where the plasmon lies under 5 eV.", "At 633 nm, by axis, ε is 13 + 16i along a, −1.5 + 11i along b and −1.5 + 10i along c.", "Between 0.5 and 5 eV, a small sphere of it in water absorbs with its most prominent peak at 2.16 eV, where its cross-section for each volume is 20 μm² per μm³ and ε is −0.15 + 7.6i for the polarisation that absorbs most. By 5 eV that cross-section has risen further, to 27. The sphere's plasmon needs ε₁ near −3.5 and a small ε₂.", "From 0.99 eV to 1.18 eV the crystal is hyperbolic: ε₁ is negative for one polarisation and positive for another, and in both larger in size than ε₂. The loss matters least at 1.08 eV, where ε is 15 + 13i along a, −29 + 12i along b and −29 + 12i along c. Its lower end is set by the positive ε₁, and just beyond it ε is 12 + 12i along a. Its upper end is set by the positive ε₁, and just beyond it ε is 16 + 16i along a.", "The remaining notes are on the crystal's structure and ground state.", "Another structure of this formula, one from the Materials Project in space group Fm-3m, lies 16 meV per atom below the crystal."]}, "run_times": {"this_property": ["r²SCAN single point with independent-particle optics (12 atoms, 320 k-points, 160-point k-mesh for the optics, 127 bands, k·p interpolation between the k-points): 87 s on 4 vCPUs (AMD EPYC)."]}}